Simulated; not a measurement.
{"formula": "Pb2MgTeO6", "space_group": "Fm-3m", "property": "lattice thermal conductivity", "of": {"temperature_K": 300}, "method": {"name": "harmonic phonons by finite displacements in r²SCAN", "program": "Our DFT code for the forces and phonopy 4.13 for the interpolation, with our own scripts for the force constants and sums", "known_error": "In our tests of r²SCAN, 11 of 136 crystals with a measured structure had an imaginary mode, and in 7 crystals whose lowest mode was at 20i to 73i cm⁻¹, VASP's lay within 9 cm⁻¹ of it."}, "notes": ["The vibrations are calculated without spin–orbit coupling, which can shift them with such heavy atoms.", "The remaining notes are on the crystal's structure and ground state.", "The gap in r²SCAN is typically 20 to 30% too narrow, by our tests.", "With spin–orbit coupling a gap in r²SCAN is usually too narrow, so it needn't be nearer the real one than the gap without."], "caution": "Some of these results are doubtful; see the notes after them.", "values": {"conductivity_W_per_m_K": null}, "structure": {"cell": {"a": 7.985}, "sites": [["Pb", "8c", 0.25, 0.25, 0.25], ["Mg", "4a", 0, 0, 0], ["Te", "4b", 0.5, 0.5, 0.5], ["O", "24e", 0.2595, 0, 0]], "relaxed_in": "r²SCAN", "starting_structure": "a measured one from the Crystallography Open Database"}, "ground_state": {"method": "r²SCAN", "program": "our DFT code", "energy_above_hull_meV_per_atom": 6, "magnetic_order": "none"}, "notes_on_the_results": {"notes": ["No conductivity was calculated, since the Boltzmann equation needs every phonon to be real.", "There are imaginary modes at 6 of the 6 wavevectors that were calculated. The lowest calculated mode is 104i cm⁻¹ at Γ. It has 100% of its kinetic energy on O. O moves furthest. So the crystal would distort at 0 K, unless zero-point motion prevents it. Heat can make such a structure stable, which harmonic phonons can't show."]}, "run_times": {"this_property": ["Our DFT code, r²SCAN single point, 5 runs (10 atoms, 128 k-points): 7 to 16 s each on 4 vCPUs (AMD EPYC), summing to 68 s.", "Our DFT code, r²SCAN single point, 20 runs: from 7 s (20 atoms, 64 k-points) to 28 s (40 atoms, 32 k-points) on 16 vCPUs (AMD EPYC), summing to 5.5 min.", "Our DFT code, r²SCAN DFPT permittivity and Born charges with their ground state (10 atoms, 4×4×4 k-mesh, further k-points of its own for the field's response): 13 s on 4 vCPUs (AMD EPYC).", "phonopy, phonon spectrum and thermal properties from given force constants (10 atoms): 2 s on 4 vCPUs (AMD EPYC).", "phonopy, phonon density of states from given force constants (10 atoms): 3 s on 4 vCPUs (AMD EPYC).", "Together these used 95 vCPU-minutes."]}}